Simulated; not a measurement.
{"material": "amorphous Ti₇₀B₃₀", "nominal_atomic_percent": {"B": 30.0, "Ti": 70.0}, "how_its_cells_were_made": "The learned potential PET-MAD-S 1.6 cooled 6 melts of about 100 atoms (starting temperature 2700 to 3000 K) at 74 to 81 K/ps, with its pressure corrected to DFT's, to 45% of their starting temperature, and then to 300 K in a few ps. VASP, in r²SCAN at one k-point, without spin, then relaxed each glass's atoms and volume at 0 K. So fast a quench leaves more disorder than a real glass has, and the composition may really crystallise or unmix.", "cells": 6, "density": {"method": "The volume that VASP's r²SCAN gave after the learned potential's quench.", "known_error": "Against 31 measured amorphous metals it was 3% high on average, and its root-mean-square error in a change was 9%.", "g_per_cm3": 4.48}, "resistivity": {"method": "Calculated by the Kubo–Greenwood formula, in r²SCAN without spin, by our plane-wave PAW DFT code, at 500 eV on a shifted 3×3×3 mesh. The formula's delta function is broadened to a half-width of 0.1 eV at 1/e of its height. The cells' conductivities are averaged over the axes and then over the cells. The structure is VASP's relaxed one, with no thermal motion, so the temperature enters only by the Fermi function. Spin–orbit coupling, localisation beyond the cell, and a real sample's impurities, voids and surfaces are left out.", "known_error": "It narrowly missed our bar on 93 measured amorphous metals with under 40% of Mn, Fe and Co. It was about 10% low on average, and the root-mean-square error of the logarithm was 26% (32% among films), against 53% for one constant. By a split made afterwards, the 71 that are based on transition metals give 21% against 28%, with 83% of clearly different pairs in the right order, where our bar is 85%. All ten that measure over 300 µΩ cm came out at 0.4 to 0.7 of that. Only one of the 93 held nitrogen, and none was a boride or phosphide of an early transition metal.", "numerical_tests": "In tests on other cells, a 4×4×4 mesh moved seven resistivities by −2 to +7%. In PBEsol, 200 atoms moved three glasses' by about 1%, and raised a better conductor's by 19%. Our own sum on VASP's matrix elements agreed within 3% in three cells, in r²SCAN and PBEsol.", "cautions": ["Some of these results are doubtful; see the notes after them."], "at_300_k_microohm_cm": 214.0, "its_standard_error_over_the_cells": 3.0, "by_cell_microohm_cm": {"1": 225.0, "2": 209.0, "3": 207.0, "4": 223.0, "5": 205.0, "6": 215.0}, "at_other_broadenings_microohm_cm": {"0.05 eV": 220.0, "0.2 eV": 204.0, "0.4 eV": 192.0}, "notes_on_the_results": {"cautions": ["In cells 1, 2, 4, 5 and 6, the program found no broadening at which the conductivity is level at 300 K.", "The ten checked alloys that were calculated at over 200 µΩ cm came out at 0.5 to 1.4 of their measured values, and mostly too low."]}}, "thermal_conductivity": {"method": "The electrons' part is from the same Kubo–Greenwood sums, in r²SCAN without spin, by our plane-wave PAW DFT code. The vibrations' part is by the harmonic theory of Allen and Feldman, in r²SCAN without spin, by our plane-wave PAW DFT code. That relaxed the atoms of cells 1 and 2 again, and found the force constants by perturbation theory, at 500 eV and Γ with the levels smeared by 0.2 eV. They were interpolated to 4×4×4 wavevectors, and the theory's delta function was given a standard deviation of 0.82 to 0.83 meV. The structure is frozen at every temperature. Anharmonicity and the long free paths of sound waves are left out.", "known_error": "It failed our check on 17 totals from laboratories, with a root-mean-square error of the logarithm of 44%, against 42% for a guess from one resistivity for all. Without one paper's three Fe–Sn films, whose values are indirect, those are 27 and 39%. By a split made afterwards, the seven non-magnetic ones, all bulk glasses of Zr or Pd, give 9 and 15%, but are too few to judge by. The electrons' part has the resistivity's error. In five non-magnetic glasses the vibrations' part was 0.4 to 0.8 of what the measured total leaves after the Wiedemann–Franz law. Only room temperature was compared.", "cautions": ["Some of these results are doubtful; see the notes after them."], "total_at_300_k_w_per_m_k": 4.23, "electrons_part_at_300_k_w_per_m_k": 3.44, "their_lorenz_number_v2_per_k2": 2.45e-08, "vibrations_part_at_300_k_w_per_m_k": 0.79, "total_by_temperature_w_per_m_k": {"100 K": 1.67, "150 K": 2.38, "200 K": 3.02, "250 K": 3.63, "300 K": 4.23, "400 K": 5.42, "500 K": 6.64, "600 K": 7.89}, "notes_on_the_results": {"cautions": ["In cell 1, some interpolated modes away from Γ are imaginary, and are left out."]}}, "thermopower": {"method": "The same Kubo–Greenwood sums, in r²SCAN without spin, by our plane-wave PAW DFT code.", "known_error": "It isn't converged in the mesh or the broadening, and halving or doubling that flipped its sign in about a third of 270 alloys. In three papers' nine glasses, eight of them based on Ca or Ga, its sign was right, and its root-mean-square error was 4 µV/K, against 6 for guessing zero. It didn't follow their changes with composition.", "at_300_k_microvolt_per_k": 0.9, "its_standard_error_over_the_cells": 0.6, "at_other_broadenings_microvolt_per_k": {"0.05 eV": 0.7, "0.2 eV": 1.1}}, "density_of_states": {"method": "Our sums over the same levels, in r²SCAN without spin, by our plane-wave PAW DFT code, each broadened by exp(−x²/s²) with s = 0.15 eV, and counting both spins.", "known_error": "It wasn't checked against measurements. A measured Sommerfeld coefficient is larger than the bare one, by the electrons' coupling to vibrations and spins.", "at_the_fermi_level_per_ev_and_atom": 0.83, "bare_sommerfeld_coefficient_mj_per_k2_and_mole_of_atoms": 2.0, "by_depth_below_the_fermi_level_per_ev_and_atom": {"0.5 eV": 1.02, "1 eV": 0.99, "1.5 eV": 0.89, "2 eV": 0.74, "2.5 eV": 0.57, "3 eV": 0.47, "3.5 eV": 0.39, "4 eV": 0.31, "4.5 eV": 0.25, "5 eV": 0.15, "5.5 eV": 0.13, "6 eV": 0.14, "6.5 eV": 0.09, "7 eV": 0.19, "7.5 eV": 0.13, "8 eV": 0.13}}, "thermodynamics": {"method": "Our harmonic sums over the modes of cells 1 and 2, in r²SCAN without spin, by our plane-wave PAW DFT code, at constant volume and with no part for electrons or spins.", "known_error": "They weren't checked against measurements. They leave out anharmonicity, expansion, the glass transition and the configurational entropy.", "heat_capacity_j_per_g_k": {"100 K": 0.257, "150 K": 0.383, "200 K": 0.465, "250 K": 0.519, "300 K": 0.557, "400 K": 0.602, "500 K": 0.627, "600 K": 0.641}, "vibrational_entropy_at_300_k_j_per_k_and_mole_of_atoms": 22.3, "zero_point_energy_mev_per_atom": 56.6}, "run_times": ["r²SCAN ground state and Kubo–Greenwood sums in our DFT code, 6 runs (100 atoms): 149 to 178 s each on 16 vCPUs (AMD EPYC).", "r²SCAN relaxation, perturbation theory and Allen–Feldman sums in our DFT code, 2 runs (100 atoms): 462 to 507 s each on 16 vCPUs (AMD EPYC)."]}